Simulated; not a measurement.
{"formula": "FeAl2Si2", "space_group": "C2/m", "property": "electric field gradients and quadrupole couplings", "method": {"name": "r²SCAN", "program": "dft", "known_error": "In our tests on 74 crystals, 83 quadrupole couplings of various elements lay typically 10% from the measured ones, and within 25% four times in five, though small ones can be far off."}, "notes": ["The gradients are for atoms at rest. Vzz is the tensor's principal value of largest size. A coupling is the size of eQVzz/h, for the isotope's tabulated quadrupole moment Q (Stone, IAEA, INDC(NDS)-0833, 2021). A site's number counts its element's sites in the structure's order.", "The remaining notes are on the crystal's structure and ground state.", "r²SCAN puts the magnetic metals Cr, Fe and Co too low in energy beside many of their compounds, so one that has been made can seem unstable, most of all where that element is among its competing phases."], "caution": "Some of these results are doubtful; see the notes after them.", "values": {"sites": {"Fe": {"Vzz_1e21_V_per_m2": 2.1, "asymmetry": 0.94}, "Al1": {"Vzz_1e21_V_per_m2": 2.49, "asymmetry": 0.57, "Vzz_axis": "towards a neighbouring Si", "isotope": "27Al", "quadrupole_coupling_size_MHz": 8.83, "highest_NQR_line_MHz": 2.51}, "Al2": {"Vzz_1e21_V_per_m2": 4.34, "asymmetry": 0.94, "Vzz_axis": "at 89° to its shortest bond (to Fe)", "isotope": "27Al", "quadrupole_coupling_size_MHz": 15.4, "highest_NQR_line_MHz": 4.11}, "Si1": {"Vzz_1e21_V_per_m2": -3.58, "asymmetry": 0.05}, "Si2": {"Vzz_1e21_V_per_m2": 2.69, "asymmetry": 0.73}}}, "structure": {"cell": {"a": 8.459, "b": 3.655, "c": 11.554, "beta": 128.71}, "sites": [["Fe", "4i", 0.1187, 0, 0.3098], ["Al", "4i", 0.4271, 0, 0.8448], ["Al", "4i", 0.4095, 0, 0.3163], ["Si", "4i", 0.1942, 0, 0.9104], ["Si", "4i", 0.1787, 0, 0.5376]], "relaxed_in": "r²SCAN", "starting_structure": "a calculated one from the Alexandria database"}, "ground_state": {"method": "r²SCAN", "program": "dft", "energy_above_hull_meV_per_atom": 57, "magnetic_order": "none"}, "notes_on_the_results": {"notes": ["By Löwdin's projections, Al1's p orbital along the axis of Vzz holds 0.59 electrons, and the two across it 0.72 each on average; Al2's p orbital along the axis of Vzz holds 0.51 electrons, and the two across it 0.73 each on average. These counts move charge from anions to cations, so they compare only between sites with like neighbours, and to about 0.03 electron. In our tests such counts followed large changes of a gradient, but not always those of about 10%.", "At Fe, Si1 and Si2, a coarser mesh of k-points may change the gradient by up to a quarter, or by 0.04 × 10²¹ V/m² where it is small.", "Where the asymmetry is near 1, Vzz's sign and axis say little.", "The remaining notes are on the crystal's structure and ground state.", "The crystal's relaxation moved far from the starting structure."]}, "run_times": {"this_property": ["r²SCAN single point with electric field gradients, 2 runs (10 atoms): 1.9 min (1,440 k-points) and 3.0 min (2,904 k-points) on 4 vCPUs (Intel Xeon).", "r²SCAN single point (10 atoms, 768 k-points): 90 s on 4 vCPUs (Intel Xeon).", "Together these used 25 vCPU-minutes."]}}